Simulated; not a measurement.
{"formula": "CrNi2Pd", "space_group": "P4/mmm", "property": "Bader charges", "method": {"name": "r²SCAN, with Bader's analysis of the density", "program": "our DFT code", "known_error": "In our tests on over 100 crystals, our DFT code's and VASP's mean charges of an element differed by 0.01 e in the median, and by about 0.3 e at most, in perchlorates, where our DFT code's match a calculation with all the electrons."}, "notes": ["A Bader charge is not an oxidation state: in a salt it's usually smaller, and in an alloy it also counts how the atoms share the space.", "Our own script averages the atoms' charges, and gives any maximum of the density on a bond between two like atoms of a non-metal or metalloid to those atoms.", "Electrons between the atoms, as in an electride, count as an atom's unless the density has a maximum there.", "The remaining notes are on the crystal's structure and ground state.", "r²SCAN puts the magnetic metals Cr, Fe and Co too low in energy beside many of their compounds, so one that has been made can seem unstable, most of all where that element is among its competing phases.", "r²SCAN can give a metal moments that are too large, or that the real one lacks, and can choose the wrong order."], "structure": {"cell": {"a": 3.686, "c": 3.649}, "sites": [["Cr", "1a", 0, 0, 0], ["Ni", "2e", 0, 0.5, 0.5], ["Pd", "1c", 0.5, 0.5, 0]], "relaxed_in": "r²SCAN", "starting_structure": "a calculated one from the Alexandria database"}, "values": {"mean_charges_e": {"Cr": 0.91, "Ni": -0.14, "Pd": -0.64}, "mean_basin_volumes_Å3": {"Cr": 10.1, "Ni": 11.8, "Pd": 15.8}}, "ground_state": {"method": "r²SCAN", "program": "our DFT code", "energy_above_hull_meV_per_atom": 86, "magnetic_order": "ferrimagnetic"}, "run_times": {"this_property": ["Our DFT code, r²SCAN single point with Bader charges (8 atoms, 13×13×13 k-mesh, spin-polarised): 53 s on 16 vCPUs (AMD EPYC)."]}}